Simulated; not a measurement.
{"formula": "Zr2TiRh2In3", "space_group": "Amm2", "property": "Bader charges", "method": {"name": "r²SCAN, with Bader's analysis of the density", "program": "our DFT code", "known_error": "In our tests on over 100 crystals, our DFT code's and VASP's mean charges of an element differed by 0.01 e in the median, and by about 0.3 e at most, in perchlorates, where our DFT code's match a calculation with all the electrons."}, "notes": ["A Bader charge is not an oxidation state: in a salt it's usually smaller, and in an alloy it also counts how the atoms share the space.", "Our own script averages the atoms' charges, and gives any maximum of the density on a bond between two like atoms of a non-metal or metalloid to those atoms.", "Electrons between the atoms, as in an electride, count as an atom's unless the density has a maximum there."], "values": {"mean_charges_e": {"Zr": 1.5, "Ti": 1.38, "Rh": -1.6, "In": -0.4}, "mean_basin_volumes_Å3": {"Zr": 14.6, "Ti": 11.4, "Rh": 22.1, "In": 23.1}}, "structure": {"cell": {"a": 3.256, "b": 12.837, "c": 7.376}, "sites": [["Zr", "4d", 0, 0.2116, 0], ["Ti", "2a", 0, 0, 0.3662], ["Rh", "4e", 0.5, 0.1615, 0.2928], ["In", "2b", 0.5, 0, 0.0281], ["In", "4e", 0.5, 0.1144, 0.6712]], "relaxed_in": "r²SCAN", "starting_structure": "a calculated one from the Open Quantum Materials Database"}, "ground_state": {"method": "r²SCAN", "program": "our DFT code", "energy_above_hull_meV_per_atom": 20, "magnetic_order": "none"}, "run_times": {"this_property": ["Our DFT code, r²SCAN single point with Bader charges (8 atoms, 600 k-points): 49 s on 4 vCPUs (AMD EPYC)."]}}